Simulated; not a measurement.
{"material": "amorphous La₅₁Ti₄₉ oxide", "nominal_atomic_percent": {"La": 18.58, "O": 63.57, "Ti": 17.85}, "how_its_cells_were_made": "The learned potential PET-MAD-S 1.6 cooled 6 melts of about 97 atoms (starting temperature 3600 to 4000 K) at 80 to 89 K/ps, with its pressure corrected to DFT's, to 45% of their starting temperature, and then to 300 K in a few ps. VASP, in r²SCAN+rVV10 without spin, then relaxed each glass's atoms and volume at 0 K. Springs kept the hot anions from pairing. So fast a quench leaves more disorder than a real glass has, and the composition may really crystallise or unmix.", "cell": "Number 3 of 6. One cell's values scatter about the glass's.", "atoms_in_the_cell": {"La": 18, "O": 61, "Ti": 17}, "structure": {"method": "A learned potential's quench, last relaxed in r²SCAN+rVV10 by our DFT code.", "cubic_cell_side_angstrom": 11.042, "positions_angstrom": {"La": [[9.94, 8.52, 1.96], [1.14, 6.98, 5.66], [6.2, 10.25, 7.56], [3.69, 9.47, 3.88], [3.1, 4.32, 7.99], [1.99, 10.29, 7.37], [4.92, 0.39, 0.53], [4.19, 5.05, 4.06], [0.79, 6.65, 9.81], [1.34, 2.93, 4.69], [0.62, 2.25, 9.77], [8.36, 4.74, 4.44], [6.01, 1.54, 3.92], [4.08, 6.82, 0.62], [9.45, 2.07, 2.11], [6.53, 6.02, 9.04], [9.86, 10.05, 9.45], [9.13, 1.56, 6.06]], "O": [[5.37, 4.74, 7.41], [7.7, 7.52, 0.69], [6.77, 5.22, 0.21], [9.45, 1.49, 10.72], [4.89, 11.02, 2.77], [10.57, 1.15, 3.93], [0.52, 6.79, 3.26], [3.78, 6.06, 9.32], [4.52, 2.37, 8.03], [2.59, 10.96, 0.47], [0.52, 4.74, 8.34], [9.7, 2.86, 8.48], [6.37, 10.61, 9.89], [10.18, 6.01, 0.86], [3.31, 2.02, 1.76], [10.61, 8.25, 7.89], [6.17, 8.68, 4.31], [8.97, 5.92, 8.6], [7.64, 10.81, 5.38], [6.5, 2.03, 1.29], [1.73, 5.42, 0.62], [5.5, 7.84, 9.99], [5.8, 9.13, 1.13], [4.42, 4.42, 1.19], [9.86, 6.14, 6.24], [2.15, 4.35, 2.84], [5.38, 7.79, 7.4], [0.16, 8.58, 10.96], [6.21, 1.72, 6.34], [0.59, 10.31, 1.92], [11.03, 0.04, 6.22], [5.34, 6.83, 2.58], [8.21, 4.09, 1.85], [8.59, 9.81, 0.22], [2.01, 0.54, 3.76], [3.96, 7.26, 5.05], [4.01, 9.8, 8.55], [0.77, 2.24, 1.24], [6.92, 3.09, 9.25], [7.97, 3.85, 6.79], [4.01, 2.72, 4.94], [10.55, 4.11, 3.1], [0.8, 0.13, 9.17], [2.34, 7.73, 7.66], [6.31, 5.8, 5.17], [6.06, 3.88, 3.25], [2.22, 1.84, 6.83], [2.64, 8.26, 10.3], [8.3, 0.56, 8.22], [2.63, 3.25, 10.27], [7.94, 8.46, 8.87], [2.28, 4.94, 5.73], [2.7, 8.43, 1.89], [4.2, 10.88, 6.01], [10.01, 9.25, 4.37], [8.2, 2.4, 4.09], [10.46, 3.59, 5.94], [8.22, 6.64, 2.89], [1.65, 9.29, 5.14], [7.96, 9.43, 2.84], [7.85, 8.1, 6.17]], "Ti": [[1.78, 0.86, 1.94], [9.94, 4.54, 7.43], [3.88, 7.98, 8.67], [1.81, 9.3, 0.6], [6.29, 3.81, 1.46], [9.08, 7.43, 7.5], [6.29, 3.19, 7.49], [8.11, 9.28, 4.68], [8.37, 1.97, 9.36], [0.32, 10.58, 4.53], [5.71, 7.38, 5.61], [6.66, 8.05, 2.36], [2.77, 3.64, 1.02], [3.99, 1.63, 6.41], [0.56, 5.34, 2.24], [8.37, 5.83, 1.2], [7.03, 9.04, 10.6]]}}, "density": {"method": "The volume that VASP's r²SCAN+rVV10 gave after the learned potential's quench.", "known_error": "It was 4% from the measured density (root mean square) in 45 oxide glasses and dense films.", "g_per_cm3": 5.29}, "thermal_conductivity": {"method": "Calculated by the harmonic theory of Allen and Feldman, in r²SCAN+rVV10 without spin, by our plane-wave PAW DFT code. That relaxed the cell's atoms again at its volume, to 0.003 eV/Å, and found its force constants by perturbation theory, at 500 eV and Γ. They were interpolated to 4×4×4 wavevectors, with the long-ranged forces of the Born charges. A mode's diffusivity sums its couplings to the others by the heat flux, and we gave that sum's delta function a Gaussian's standard deviation of 1.1 meV, which is four spacings of the lower half of the modes. The modes have Bose–Einstein statistics, and the structure is frozen at every temperature. Anharmonicity, the long free paths of sound waves, any electrons' heat and a film's interfaces are left out.", "known_error": "It usually reads low, and it failed its check on films. For about 55 bulk oxide glasses at room temperature, it gave a median 0.8 of the measured value, and 0.65 to 1.1 for eight in ten. About a quarter of those were measured as diffusivities, which we multiplied by our own heat capacities. For 19 oxide and nitride films the median was 0.8 too, but that range was 0.5 to 1.6, and it predicted the changes between one laboratory's films no better than assuming none. In–Zn and In–Ga–Zn oxides read 0.45 to 0.75, and no oxide of Hf or Zr could be checked. Other temperatures are nearly unchecked, and the cold values can be much lower still, as Si₃N₄'s was at 100 K.", "cautions": ["Some of these results are doubtful; see the notes after them."], "at_300_k_w_per_m_k": 0.808, "along_x_y_and_z_at_300_k_w_per_m_k": [0.835, 0.823, 0.765], "by_temperature_w_per_m_k": {"100 K": 0.405, "150 K": 0.56, "200 K": 0.672, "250 K": 0.751, "300 K": 0.808, "400 K": 0.877, "500 K": 0.916, "600 K": 0.939}, "notes_on_the_results": {"cautions": ["In this cell, some interpolated modes away from Γ are imaginary, and are left out."]}}, "dielectric_response": {"method": "Perturbation theory in r²SCAN+rVV10 by our DFT code, on a shifted 2×2×2 mesh, with the ions' part from the harmonic modes at Γ. One soft mode can dominate that part in a cell.", "known_error": "These weren't themselves checked against measurements. In 356 oxide cells both constants were a median 2% above those of a method in VASP, whose static constant erred by about 25% against measured oxides. That one was 1.6 to 1.8 times too high for five of nine films with much La or Zr, and only 0.4 to 0.6 of the four highest measured constants, those of Nb₂O₅, SrTa₂O₆, LaLuO₃ and a bismuth borate.", "electronic_dielectric_constant": 4.52, "static_dielectric_constant": 26.4, "mean_born_charges_e": {"La": 4.27, "O": -2.51, "Ti": 4.49}}, "run_times": ["r²SCAN+rVV10 relaxation, perturbation theory with a field and Allen–Feldman sums in our DFT code (96 atoms): 523 s on 16 vCPUs (AMD EPYC)."]}